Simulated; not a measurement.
{"material": "amorphous SiO₂/largely crystalline HfO₂ with an oxide layer of 75% B and 25% Nb", "family": "dipole layers between amorphous silica and largely crystalline hafnia", "design": {"dopant": "Nb", "codopant": "B", "share": 75}, "added_cations_1e14_per_cm2": {"B": 5.44, "Nb": 1.81}, "method": "Learned potentials made this structure. NEP89 quenched the two films, and PET-MAD relaxed them, and then, with every mass set to 25 u, melted the middle of the stack at 5000 K, held it at 3200 K for 4.5 ps, cooled it to 1400 K in 9 ps and then to 100 K, and relaxed it. r²SCAN at 500 eV (PAW, Γ point, dipole correction) then relaxed it for up to 12 steps, towards 0.12 eV/Å. Atoms tagged 0 stayed where the potentials put them, and those tagged 2 moved as one body. The undoped stacks' and crystalline oxides' values were calculated beforehand in the DFT code, with the same PAW files. A threshold shift is the vacuum step of a blank, which is the same stack with a layer of HfO₂, less this stack's.", "check_against_measurements": "This method missed its check: for six elements, differences between mean shifts were 0.32 V off, where 0.25 was allowed and predicting no change gives 0.44. That supports a large change's direction, and not its size. The other quantities are unchecked. No measured shift was compared for B. No measured shift was compared for Nb.", "limits": "There is no silicon channel, gate metal or fixed charge, and the layer was put at the interface by hand. The potentials have no explicit long-range electrostatics. PET-MAD's energies favour large dipoles more than r²SCAN's do, so it probably exaggerates differences between layers. The slab's free faces can set its gap. The melt's height is fixed by an assumed volume for each oxide, which the added thickness mostly repeats.", "note": "This is one small glass. Its step scatters from glass to glass by 0.6 to 1.2 V, depending on the layer, so only the mean of many is a prediction. A state's shares are as the DFT code divides it among the atoms, and another division would give other shares.", "zero_of_the_shifts": "The blank only adds HfO₂ to HfO₂, which should shift nothing, yet its vacuum step lies 0.26 ± 0.05 V from that of the stack with no layer, for an unknown cause. So the zero of these shifts is unsure by about that much, and those from the blank were mostly more negative than the measured ones. This layer's mean shift is negative from the blank and positive from the stack with no layer, so the calculation doesn't show which way it moves a threshold.", "threshold_shift_of_all_cells_V": {"mean": -0.099, "standard_error": 0.079, "cells": 126, "mean_from_the_stack_with_no_layer": 0.168}, "r2SCAN": {"vacuum_step_hafnia_less_silica_eV": -0.989, "slab_gap_eV": 3.219, "highest_filled_state_shares": {"O": 0.95, "Si": 0.0, "Hf": 0.05, "Nb": 0.0, "B": 0.0}, "lowest_empty_state_shares": {"O": 0.31, "Si": 0.01, "Hf": 0.02, "Nb": 0.65, "B": 0.0}, "threshold_shift_V": -0.907, "largest_force_left_eV_per_angstrom": 0.064, "dopants": {"B": {"effective_coordination_number": 2.97, "oxygen_bond_angstrom": 1.367, "share_of_its_oxygens_on_Si": 0.28, "share_of_its_oxygens_on_Hf": 0.61}, "Nb": {"effective_coordination_number": 4.51, "oxygen_bond_angstrom": 1.916, "share_of_its_oxygens_on_Si": 0.3, "share_of_its_oxygens_on_Hf": 0.7}}, "Si_O_Si_bridges": 43, "oxygens_on_one_Si": 10, "O_O_bonds": 0}, "structure_from_the_learned_potentials": {"cell_angstrom": [10.5, 10.5, 29.0], "elements": "O O O O Si Si O Si Si Si Si O O Si O O O O Si O O O Si O O O Si Si O Si Si Si Si O O O O Si O O O Si O Si O O O O Si O O O O O O Si Si O Si O O O O O Si O O O O Si O O Hf O O O O O O O O O O O O O O Hf O Hf O Hf O O Hf O O O O O Hf Hf O Hf O O O O O Hf O Hf Hf Hf O Hf O Hf O Hf O O O O O O Hf Hf Hf O Hf O O O Hf Hf Hf O O O O Hf Hf O Nb O B B O O B O B O B O Nb O O O O O B O O O", "tags": "1110011010111111010010010010010001010111011110111000001101001110101001011121111211222112221122121211212122222221122212121212111222121121211211121111111111111111111111", "positions_angstrom": [[1.532, 3.831, 10.878], [9.777, 7.897, 11.751], [8.935, 3.554, 12.896], [1.158, 9.436, 7.306], [10.282, 9.322, 8.112], [6.546, 6.68, 12.743], [7.498, 1.225, 14.394], [3.871, 9.848, 6.62], [1.246, 2.234, 11.07], [7.702, 5.45, 6.571], [3.434, 0.45, 9.462], [3.647, 7.173, 10.274], [0.826, 6.47, 10.302], [8.704, 8.515, 12.741], [2.051, 1.243, 10.004], [10.123, 2.037, 10.97], [6.388, 6.367, 6.372], [0.164, 9.133, 9.671], [8.786, 3.986, 8.964], [4.925, 8.612, 6.45], [10.282, 4.482, 9.078], [4.45, 1.598, 8.941], [5.206, 7.167, 7.133], [5.178, 2.083, 15.219], [5.641, 7.363, 8.698], [8.546, 9.056, 5.532], [3.152, 7.532, 11.757], [4.771, 2.083, 7.428], [7.656, 3.997, 5.837], [1.1, 4.968, 9.799], [1.164, 9.407, 5.694], [3.706, 4.853, 8.028], [9.131, 0.048, 5.935], [4.791, 4.975, 9.251], [3.899, 6.18, 7.093], [8.138, 3.691, 10.379], [9.299, 10.493, 7.565], [8.746, 2.716, 11.52], [2.364, 1.731, 15.278], [4.191, 8.446, 12.581], [9.624, 7.906, 7.651], [7.358, 0.591, 12.915], [1.802, 8.408, 11.644], [4.406, 10.043, 12.356], [5.908, 10.427, 12.734], [0.422, 7.996, 5.286], [3.413, 0.3, 13.368], [4.103, 3.85, 12.803], [5.062, 6.439, 9.92], [3.931, 3.467, 7.196], [6.352, 2.299, 7.296], [4.395, 0.877, 6.385], [0.125, 0.099, 5.228], [2.744, 9.601, 5.435], [7.152, 2.598, 16.721], [2.029, 0.999, 13.807], [9.46, 7.758, 6.016], [8.623, 10.115, 12.719], [7.792, 2.586, 6.642], [8.871, 6.288, 5.796], [7.703, 5.555, 12.941], [4.066, 10.297, 10.795], [5.732, 6.234, 11.385], [8.246, 1.367, 5.653], [6.764, 2.438, 15.159], [8.867, 2.793, 7.854], [1.62, 1.984, 12.62], [2.251, 5.004, 8.727], [7.91, 5.144, 8.177], [0.504, 7.977, 10.762], [3.472, 9.816, 8.208], [7.54, 1.678, 11.746], [1.868, 3.636, 16.445], [0.42, 5.594, 19.81], [1.503, 9.321, 23.769], [2.858, 5.882, 20.049], [8.605, 9.209, 20.146], [6.578, 6.308, 16.713], [4.616, 9.886, 15.841], [6.745, 5.822, 23.772], [3.219, 9.305, 20.057], [3.456, 2.378, 20.091], [1.817, 7.57, 21.952], [9.56, 9.326, 23.719], [9.557, 5.83, 23.726], [8.757, 7.374, 18.107], [3.571, 3.011, 17.325], [5.598, 0.573, 23.34], [4.348, 4.08, 21.759], [8.19, 5.826, 22.25], [5.76, 9.736, 19.553], [4.729, 7.635, 19.678], [4.347, 0.573, 21.754], [7.073, 4.075, 21.956], [7.045, 5.616, 18.588], [7.072, 0.574, 21.956], [8.364, 5.702, 20.159], [4.303, 5.833, 23.717], [3.101, 0.396, 17.986], [3.533, 6.82, 15.484], [5.601, 4.074, 23.344], [4.303, 0.571, 19.614], [7.071, 7.575, 21.958], [3.864, 4.088, 19.113], [1.82, 0.573, 21.952], [9.6, 0.574, 21.766], [9.559, 2.324, 23.721], [6.746, 9.325, 23.772], [1.818, 4.077, 21.946], [2.935, 9.322, 22.236], [4.304, 9.325, 23.709], [2.182, 9.013, 18.187], [8.407, 7.339, 16.061], [0.355, 0.572, 23.347], [9.599, 4.077, 21.767], [5.597, 7.574, 23.344], [2.08, 4.826, 18.156], [0.356, 4.073, 23.347], [6.987, 8.807, 16.503], [0.353, 7.571, 23.35], [1.985, 9.303, 16.208], [1.502, 5.819, 23.77], [0.489, 9.482, 19.246], [1.502, 2.326, 23.763], [1.38, 7.16, 14.569], [0.385, 2.313, 19.269], [9.746, 0.7, 19.616], [2.938, 5.824, 22.238], [8.188, 9.324, 22.248], [4.305, 2.325, 23.708], [9.73, 3.867, 19.693], [6.746, 2.324, 23.768], [5.997, 3.577, 18.556], [1.383, 7.192, 18.574], [8.19, 2.324, 22.246], [10.006, 7.571, 19.645], [2.937, 2.326, 22.234], [5.159, 5.643, 19.373], [10.411, 3.539, 16.55], [9.6, 7.571, 21.766], [8.46, 2.334, 20.183], [5.209, 7.73, 15.972], [7.402, 9.325, 18.449], [4.347, 7.573, 21.756], [4.068, 1.029, 16.325], [2.953, 6.093, 12.542], [1.686, 5.873, 19.147], [2.379, 6.314, 15.055], [7.089, 3.828, 14.409], [8.527, 0.411, 18.146], [3.533, 4.925, 12.66], [9.233, 5.526, 15.9], [6.252, 2.515, 17.752], [5.49, 1.337, 17.895], [7.914, 4.315, 13.441], [2.122, 4.975, 15.105], [0.637, 8.811, 15.062], [5.926, 7.064, 14.182], [7.279, 8.019, 12.232], [9.973, 8.684, 16.446], [4.039, 8.004, 17.842], [6.598, 7.522, 19.166], [9.451, 4.486, 16.737], [0.835, 10.413, 14.008], [9.147, 8.059, 14.231], [8.751, 4.435, 17.95]]}, "structure_after_r2SCAN": {"cell_angstrom": [10.5, 10.5, 29.0], "elements": "O O O O Si Si O Si Si Si Si O O Si O O O O Si O O O Si O O O Si Si O Si Si Si Si O O O O Si O O O Si O Si O O O O Si O O O O O O Si Si O Si O O O O O Si O O O O Si O O Hf O O O O O O O O O O O O O O Hf O Hf O Hf O O Hf O O O O O Hf Hf O Hf O O O O O Hf O Hf Hf Hf O Hf O Hf O Hf O O O O O O Hf Hf Hf O Hf O O O Hf Hf Hf O O O O Hf Hf O Nb O B B O O B O B O B O Nb O O O O O B O O O", "tags": "1110011010111111010010010010010001010111011110111000001101001110101001011121111211222112221122121211212122222221122212121212111222121121211211121111111111111111111111", "positions_angstrom": [[1.538, 3.769, 10.879], [9.809, 7.796, 11.73], [8.905, 3.378, 12.895], [1.158, 9.436, 7.306], [10.282, 9.322, 8.112], [6.548, 6.522, 12.706], [7.548, 1.074, 14.332], [3.871, 9.848, 6.62], [1.255, 2.167, 11.075], [7.702, 5.45, 6.571], [3.458, 0.431, 9.466], [3.646, 7.119, 10.247], [0.871, 6.434, 10.299], [8.685, 8.347, 12.696], [2.071, 1.192, 10.014], [10.138, 1.969, 10.928], [6.388, 6.367, 6.372], [0.171, 9.106, 9.67], [8.786, 3.986, 8.964], [4.925, 8.612, 6.45], [10.28, 4.473, 9.098], [4.45, 1.598, 8.941], [5.206, 7.167, 7.133], [5.183, 1.809, 15.192], [5.641, 7.363, 8.698], [8.546, 9.056, 5.532], [3.154, 7.458, 11.734], [4.771, 2.083, 7.428], [7.656, 3.997, 5.837], [1.115, 4.926, 9.811], [1.164, 9.407, 5.694], [3.706, 4.853, 8.028], [9.131, 0.048, 5.935], [4.814, 4.948, 9.219], [3.899, 6.18, 7.093], [8.143, 3.624, 10.37], [9.299, 10.493, 7.565], [8.746, 2.606, 11.48], [2.343, 1.504, 15.257], [4.222, 8.339, 12.553], [9.624, 7.906, 7.651], [7.384, 0.452, 12.854], [1.826, 8.368, 11.629], [4.422, 9.939, 12.324], [5.923, 10.31, 12.705], [0.422, 7.996, 5.286], [3.402, 0.168, 13.328], [4.1, 3.795, 12.809], [5.068, 6.404, 9.9], [3.931, 3.467, 7.196], [6.352, 2.299, 7.296], [4.395, 0.877, 6.385], [0.125, 0.099, 5.228], [2.744, 9.601, 5.435], [7.159, 2.317, 16.689], [1.996, 0.818, 13.773], [9.46, 7.758, 6.016], [8.621, 9.944, 12.682], [7.792, 2.586, 6.642], [8.871, 6.288, 5.796], [7.658, 5.356, 12.908], [4.103, 10.237, 10.769], [5.697, 6.115, 11.364], [8.246, 1.367, 5.653], [6.754, 2.223, 15.131], [8.867, 2.793, 7.854], [1.589, 1.866, 12.628], [2.251, 5.004, 8.727], [7.91, 5.144, 8.177], [0.528, 7.94, 10.745], [3.472, 9.816, 8.208], [7.573, 1.52, 11.666], [1.896, 3.388, 16.392], [0.449, 5.213, 19.777], [1.55, 8.943, 23.737], [2.876, 5.515, 20.029], [8.636, 8.832, 20.109], [6.523, 6.018, 16.685], [4.576, 9.615, 15.806], [6.793, 5.445, 23.74], [3.242, 8.949, 20.024], [3.487, 2.019, 20.059], [1.865, 7.193, 21.92], [9.608, 8.948, 23.687], [9.604, 5.452, 23.694], [8.764, 7.012, 18.023], [3.58, 2.684, 17.298], [5.645, 0.195, 23.308], [4.395, 3.702, 21.727], [8.237, 5.448, 22.218], [5.777, 9.392, 19.5], [4.754, 7.294, 19.647], [4.395, 0.195, 21.722], [7.121, 3.697, 21.924], [7.06, 5.298, 18.526], [7.12, 0.196, 21.924], [8.406, 5.371, 20.111], [4.351, 5.455, 23.685], [3.128, 0.049, 17.958], [3.483, 6.672, 15.326], [5.649, 3.697, 23.312], [4.325, 0.225, 19.578], [7.119, 7.197, 21.926], [3.893, 3.745, 19.108], [1.868, 0.195, 21.92], [9.647, 0.197, 21.734], [9.607, 1.946, 23.689], [6.794, 8.947, 23.74], [1.866, 3.699, 21.914], [2.983, 8.944, 22.204], [4.352, 8.948, 23.677], [2.182, 8.675, 18.172], [8.346, 7.038, 15.982], [0.402, 0.195, 23.315], [9.646, 3.699, 21.735], [5.645, 7.196, 23.312], [2.116, 4.502, 18.121], [0.403, 3.696, 23.316], [6.953, 8.502, 16.497], [0.4, 7.194, 23.318], [1.904, 9.033, 16.21], [1.549, 5.442, 23.738], [0.493, 9.121, 19.2], [1.55, 1.949, 23.731], [1.256, 6.937, 14.565], [0.402, 1.949, 19.224], [9.77, 0.332, 19.585], [2.986, 5.447, 22.207], [8.235, 8.947, 22.216], [4.352, 1.948, 23.676], [9.749, 3.498, 19.646], [6.794, 1.946, 23.736], [6.016, 3.237, 18.555], [1.393, 6.842, 18.566], [8.237, 1.946, 22.214], [9.992, 7.164, 19.602], [2.984, 1.948, 22.202], [5.176, 5.316, 19.316], [10.445, 3.284, 16.484], [9.648, 7.194, 21.734], [8.491, 1.973, 20.151], [5.158, 7.49, 15.955], [7.426, 8.972, 18.425], [4.394, 7.195, 21.724], [4.048, 0.771, 16.304], [2.927, 6.018, 12.503], [1.708, 5.517, 19.123], [2.309, 6.131, 14.995], [7.034, 3.633, 14.394], [8.529, 0.074, 18.136], [3.528, 4.859, 12.648], [9.152, 5.209, 15.837], [6.269, 2.192, 17.727], [5.508, 1.015, 17.846], [7.867, 4.125, 13.432], [2.107, 4.782, 15.097], [0.552, 8.615, 15.048], [5.98, 6.917, 14.16], [7.288, 7.833, 12.134], [9.847, 8.468, 16.388], [4.035, 7.653, 17.806], [6.628, 7.176, 19.173], [9.445, 4.191, 16.683], [0.823, 10.218, 13.982], [9.067, 7.823, 14.171], [8.775, 4.112, 17.908]]}, "run_times": ["melt and quench of 2 cells with the learned potential PET-MAD, 64 runs (166 atoms): 2,622 to 7,358 s each on 4 vCPUs (AMD EPYC, Intel Xeon).", "r²SCAN relaxation, 128 runs (166 atoms): 108 to 1,376 s each on 16 vCPUs (AMD EPYC, Intel Xeon).", "HSE06 single point, 4 runs (166 atoms): 600 to 848 s each on 16 vCPUs (AMD EPYC, Intel Xeon)."]}